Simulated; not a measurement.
{"formula": "Ca2PdAl3", "space_group": "P6_3/mmc", "property": "plasma frequency and Fermi velocity", "method": {"name": "r²SCAN", "program": "The DFT code and BoltzTraP2 26.3.1", "known_error": "In our tests on 28 metals, its plasma frequencies missed the measured ones by 13% in the median and were mostly too high, most of all in the magnets Fe and FeSn, at 1.7 and 2.6 times the measured."}, "notes": ["BoltzTraP2 interpolated the bands from 1188 irreducible k-points. The sums over the Fermi surface are at 300 K, without spin–orbit coupling. The plasma frequency is Drude's, unscreened. All electrons are taken to have one mean free path λ, which isn't calculated. Correlations that make electrons heavier are left out."], "values": {"plasma_frequency_eV": 3.81, "rms_fermi_velocity_1e5_m_per_s": 5.55, "resistivity_times_mean_free_path_1e-16_ohm_m2": 19.7, "lowest_plasma_frequency_eV": 3.33, "highest_plasma_frequency_eV": 4.02, "resistivity_times_mean_free_path_along_best_axis_1e-16_ohm_m2": 18.8, "resistivity_times_mean_free_path_along_worst_axis_1e-16_ohm_m2": 21.7}, "structure": {"cell": {"a": 5.593, "c": 8.895}, "sites": [["Ca", "4f", "1/3", "2/3", 0.0589], ["Pd", "2a", 0, 0, 0], ["Al", "6h", 0.8365, 0.673, 0.25]], "relaxed_in": "r²SCAN", "starting_structure": "a calculated one from the Alexandria database"}, "ground_state": {"method": "r²SCAN", "program": "dft", "energy_above_hull_meV_per_atom": 0, "magnetic_order": "none"}, "notes_on_the_results": {"notes": ["The plasma frequency is 4.02 eV in the ab plane and 3.33 along c, with a root mean square of 3.81. On their own k-mesh, these sums have 0.36 states per eV and atom at the Fermi level.", "The resistivity times λ is 18.8 × 10⁻¹⁶ Ω m² in the ab plane and 21.7 along c, with a harmonic mean of 19.7."]}, "run_times": {"this_property": ["r²SCAN single point with band energies (12 atoms, 245 k-points, bands at 48 k-points): 19 s on 4 vCPUs (AMD EPYC).", "r²SCAN single point with band energies, 8 runs (12 atoms, 245 k-points): from 11 s (bands at 95 k-points) to 37 s (bands at 1,188 k-points) on 16 vCPUs (AMD EPYC), summing to 2.3 min.", "BoltzTraP2, band interpolation and Boltzmann transport, 5 runs (12 atoms, 6 bands): from 4 s (48 irreducible k-points) to 16 s (1,188 irreducible k-points) on 4 vCPUs (AMD EPYC), summing to 33 s.", "Together these used 41 vCPU-minutes."]}}